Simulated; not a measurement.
{"formula": "PuNi2", "space_group": "Fd-3m", "property": "surface energy and work function", "of": {"face": "(1 0 0)", "termination": "half a plane of Ni, with Pu at 0.89 Å beneath it as cut"}, "method": {"name": "r²SCAN on a slab", "program": "dft", "known_error": "In our r²SCAN tests on four faces of Fe and Ni, work functions were 0.25 to 1.0 eV too low, and Fe's mean surface energy matched measurement; other magnets' are untested."}, "notes": ["The slab was started in the crystal's magnetic order, and no other was tried at the face.", "Its f electrons can settle in other orbitals than the crystal's, which isn't checked directly. In our tests that moved a metal's surface energy by about 0.1 J/m², and made an oxide's far too high.", "The surface stress is rough: in our test on one face of a metal, it went from 0.8 to 1.9 N/m with the mesh and the thickness.", "The moments are sizes, for each element's outermost atoms, however deep those lie. Each is within a sphere whose radius is about 0.4 of its atom's shortest bond, so a change in that bond at the face changes the value by that alone.", "The cut leaves half of one plane on each side, and a face that ends in a whole plane can have very different values.", "The cut breaks 39.8 Pu–Ni (2.94 Å), 15.9 Ni–Ni (2.51 Å) and 8.0 Pu–Pu (3.07 Å) bonds per nm², for the two new faces together.", "The slab is bare and stoichiometric. A learned potential (PET-OMat) chose its cut and starting positions, from which r²SCAN relaxed it. A reconstruction may have been missed, and no other thickness was tried.", "The values leave out spin–orbit coupling.", "The remaining notes are on the crystal's structure and ground state.", "A partly filled 5f shell has several states in r²SCAN, and a calculation can end in one that is up to 0.1 eV per atom above the lowest, with another gap and another ranking of the magnetic orders. In our tests, r²SCAN's volumes for metals with moments on plutonium ran from 6% too small to 10% too large.", "The ground state's moments on plutonium are the spins alone, without the orbital moments that spin–orbit coupling brings. The real moments on plutonium, and their order, may be quite different, and in many such metals they vanish.", "DFT can miss strong correlation in the 5f bands of plutonium, so the real states at the Fermi level may be quite different.", "r²SCAN can give a metal moments that are too large, or that the real one lacks, and can choose the wrong order."], "caution": "Some of these results are doubtful; see the notes after them.", "structure": {"origin_choice": 2, "cell": {"a": 7.092}, "sites": [["Pu", "8a", 0.125, 0.125, 0.125], ["Ni", "16d", 0.5, 0.5, 0.5]], "relaxed_in": "r²SCAN", "starting_structure": "a measured one from the Crystallography Open Database", "slab": {"atoms": 48, "thickness_A": 14.2, "surface_cell": {"a": 5.01, "b": 10.03, "gamma": 90.0}}}, "values": {"surface_energy_J_per_m2": 1.69, "work_function_eV": 3.37, "tensile_surface_stress_averaged_over_directions_N_per_m": 1.9, "outer_atoms_move_out_from_slab_middle_A": {"Ni": -0.29}, "moment_within_spheres_of_topmost_atoms_μB": {"Pu": 4.93}, "their_moment_within_spheres_in_the_crystal_μB": {"Pu": 4.66}}, "ground_state": {"method": "r²SCAN", "program": "dft", "energy_above_hull_meV_per_atom": 0, "magnetic_order": "antiferromagnetic"}, "notes_on_the_results": {"notes": ["The final run, on a finer mesh than the relaxation's, leaves forces of up to 0.19 eV/Å, so the moves are rough.", "Another cut of this face gives 1.85 J/m², as the mean of its two sides.", "Another cut of this face, which the learned potential puts about as low or lower, wasn't calculated to the end or failed a check.", "The remaining notes are on the crystal's structure and ground state.", "Learned potentials relaxed some other structures of this formula and put them higher, and DFT didn't calculate them, so one may still be lower.", "Relaxing the crystal in its magnetic order failed or led to another order, so its structure is not its own minimum.", "Spin–orbit coupling takes the ground state's density of states at the Fermi level from 0.51 to 0.80 per eV per atom. So large a change may come from a sharp peak, and is then unreliable."]}, "run_times": {"this_property": ["The learned potential PET-OMat, first guess at the structure, which DFT may not use (12 atoms): 15 s on 4 vCPUs (Intel Xeon).", "The learned potential PET-OMat, screening and relaxations of candidate slabs, 3 runs (at most 96 atoms): from 51 s (1 face) to 2.4 min (7 faces) on 16 vCPUs (AMD EPYC), summing to 4.5 min.", "r²SCAN relaxation in a fixed cell, with its SCF unconverged, 9 runs (spin-polarised, cell with vacuum): from 34 min (36 atoms, 40 k-points) to 3.5 h (60 atoms, 20 k-points) on 16 vCPUs (AMD EPYC), summing to 15 h.", "r²SCAN relaxation in a fixed cell, out of memory, 4 runs (spin-polarised, cell with vacuum): from 5 s (48 atoms, 36 k-points) to 15 s (60 atoms, 20 k-points) on 32 vCPUs (AMD EPYC), summing to 33 s.", "r²SCAN relaxation in a fixed cell, unfinished (36 atoms, 40 k-points, spin-polarised, cell with vacuum): 5.0 h on 32 vCPUs (AMD EPYC).", "r²SCAN relaxation in a fixed cell, 2 runs (spin-polarised, cell with vacuum): 26 min (24 atoms, 64 k-points, 5 steps) and 3.4 h (48 atoms, 32 k-points, 7 steps) on 16 vCPUs (AMD EPYC).", "r²SCAN single point, 2 runs (24 atoms, spin-polarised): 11 min (660 k-points) and 13 min (121 k-points, cell with vacuum) on 16 vCPUs (AMD EPYC).", "r²SCAN single point, 2 runs (spin-polarised): 4.3 min (12 atoms, 1,210 k-points) and 50 min (48 atoms, 66 k-points, cell with vacuum) on 32 vCPUs (AMD EPYC).", "r²SCAN single point, with its SCF unconverged, 2 runs (spin-polarised): 3.9 min (12 atoms, 1,210 k-points) and 20 min (24 atoms, 660 k-points) on 16 vCPUs (AMD EPYC).", "r²SCAN single point, out of memory (24 atoms, 660 k-points, spin-polarised): 5 s on 32 vCPUs (AMD EPYC).", "Together these used 498 vCPU-hours.", "These runs were for 7 cuts of its faces together."]}}